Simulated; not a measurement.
{"formula": "SrMg6Ga4", "space_group": "P-6m2", "property": "Bader charges", "method": {"name": "r²SCAN, with Bader's analysis of the density", "program": "our DFT code", "known_error": "In our tests on over 100 crystals, our DFT code's and VASP's mean charges of an element differed by 0.01 e in the median, and by about 0.3 e at most, in perchlorates, where our DFT code's match a calculation with all the electrons."}, "notes": ["Sites are numbered by element in the order of the structure's list, and are given only where an element's atoms differ by 0.05 e or more.", "A Bader charge is not an oxidation state: in a salt it's usually smaller, and in an alloy it also counts how the atoms share the space.", "Our own script averages the atoms' charges, and gives any maximum of the density on a bond between two like atoms of a non-metal or metalloid to those atoms.", "Electrons between the atoms, as in an electride, count as an atom's unless the density has a maximum there."], "structure": {"cell": {"a": 7.884, "c": 4.44}, "sites": [["Sr", "1a", 0, 0, 0], ["Mg", "3j", 0.5326, 0.4674, 0], ["Mg", "3k", 0.2056, 0.7944, 0.5], ["Ga", "1c", "1/3", "2/3", 0], ["Ga", "3k", 0.7931, 0.2069, 0.5]], "relaxed_in": "r²SCAN", "starting_structure": "a calculated one from the Alexandria database"}, "values": {"mean_charges_e": {"Sr": 1.32, "Mg": 1.42, "Ga": -2.45}, "charges_of_unlike_sites_e": {"Mg1": 1.47, "Mg2": 1.36, "Ga1": -3.47, "Ga2": -2.11}, "mean_basin_volumes_Å3": {"Sr": 22.5, "Mg": 8.2, "Ga": 41.8}}, "ground_state": {"method": "r²SCAN", "program": "our DFT code", "energy_above_hull_meV_per_atom": 21, "magnetic_order": "none"}, "run_times": {"this_property": ["Our DFT code, r²SCAN single point with Bader charges (11 atoms, 539 k-points): 36 s on 4 vCPUs (AMD EPYC)."]}}